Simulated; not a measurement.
{"formula": "FePtSnO6", "space_group": "P4_2nm", "property": "plasma frequency and Fermi velocity", "method": {"name": "r²SCAN+U (U = 2.5 eV on Fe)", "program": "The DFT code and BoltzTraP2 26.3.1", "known_error": "In our tests on 28 metals, its plasma frequencies missed the measured ones by 13% in the median and were mostly too high, most of all in the magnets Fe and FeSn, at 1.7 and 2.6 times the measured."}, "notes": ["BoltzTraP2 interpolated the bands from 148 irreducible k-points. The sums over the Fermi surface are at 300 K, without spin–orbit coupling. The plasma frequency is Drude's, unscreened. All electrons are taken to have one mean free path λ, which isn't calculated. Correlations that make electrons heavier are left out.", "These figures depend on the U, and this method can leave a real Mott insulator metallic.", "These are the figures of the magnetic order that is given, and can change much with that order.", "The remaining notes are on the crystal's structure and ground state.", "r²SCAN+U can choose the wrong magnetic order, or give one to a crystal that really has none."], "caution": "Some of these results are doubtful; see the notes after them.", "values": {"plasma_frequency_eV": 0.84, "rms_fermi_velocity_1e5_m_per_s": 1.13, "resistivity_times_mean_free_path_1e-16_ohm_m2": 81.3, "lowest_plasma_frequency_eV": 0.44, "highest_plasma_frequency_eV": 0.98, "resistivity_times_mean_free_path_along_best_axis_1e-16_ohm_m2": 60.8, "resistivity_times_mean_free_path_along_worst_axis_1e-16_ohm_m2": 248}, "structure": {"cell": {"a": 4.619, "c": 9.461}, "sites": [["Fe", "2a", 0, 0, 0], ["Pt", "2a", 0, 0, 0.3321], ["Sn", "2a", 0, 0, 0.6647], ["O", "4c", 0.188, 0.188, 0.1663], ["O", "4c", 0.1951, 0.1951, 0.4926], ["O", "4c", 0.2017, 0.2017, 0.8344]], "relaxed_in": "r²SCAN+U (U = 2.5 eV on Fe)", "starting_structure": "a calculated one from the Alexandria database"}, "ground_state": {"method": "r²SCAN+U", "program": "dft", "energy_above_hull_meV_per_atom": 54, "magnetic_order": "antiferromagnetic"}, "notes_on_the_results": {"notes": ["The plasma frequency is 0.98 eV in the ab plane and 0.44 along c, with a root mean square of 0.84. On their own k-mesh, these sums have 0.24 states per eV and atom at the Fermi level.", "The resistivity times λ is 60.8 × 10⁻¹⁶ Ω m² in the ab plane and 248 along c, with a harmonic mean of 81.3.", "In this method it has few carriers, whose number rests on a slight overlap of the bands, so these figures are only rough.", "The remaining notes are on the crystal's structure and ground state.", "The crystal comes out as a metal with its U, which suits insulators: a U favours moments, and an order of charges or orbitals that would open a gap can be missed."]}, "run_times": {"this_property": ["r²SCAN+U single point with band energies, 5 runs (36 atoms, 256 k-points, spin-polarised): from 62 s (bands at 27 k-points) to 6.3 min (bands at 320 k-points) on 16 vCPUs (AMD EPYC), summing to 17 min.", "BoltzTraP2, band interpolation and Boltzmann transport, 3 runs (36 atoms): from 3 s (14 bands, 27 irreducible k-points) to 4 s (16 bands, 148 irreducible k-points) on 4 vCPUs, summing to 10 s.", "Together these used 4.6 vCPU-hours."]}}